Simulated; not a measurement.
{"formula": "CaZrCu2", "space_group": "P4/mmm", "property": "Bader charges", "method": {"name": "r²SCAN, with Bader's analysis of the density", "program": "our DFT code", "known_error": "In our tests on over 100 crystals, our DFT code's and VASP's mean charges of an element differed by 0.01 e in the median, and by about 0.3 e at most, in perchlorates, where our DFT code's match a calculation with all the electrons."}, "notes": ["A Bader charge is not an oxidation state: in a salt it's usually smaller, and in an alloy it also counts how the atoms share the space.", "Our own script averages the atoms' charges, and gives any maximum of the density on a bond between two like atoms of a non-metal or metalloid to those atoms.", "Electrons between the atoms, as in an electride, count as an atom's unless the density has a maximum there."], "caution": "The crystal's structure or ground state is in some doubt; see the notes after the results.", "values": {"mean_charges_e": {"Ca": 1.29, "Zr": 1.34, "Cu": -1.31}, "mean_basin_volumes_Å3": {"Ca": 14.9, "Zr": 15.8, "Cu": 23.8}}, "structure": {"cell": {"a": 3.363, "c": 6.919}, "sites": [["Ca", "1a", 0, 0, 0], ["Zr", "1b", 0, 0, 0.5], ["Cu", "2h", 0.5, 0.5, 0.2993]], "relaxed_in": "r²SCAN", "starting_structure": "a calculated one from the Alexandria database"}, "ground_state": {"method": "r²SCAN", "program": "our DFT code", "energy_above_hull_meV_per_atom": 77, "magnetic_order": "antiferromagnetic", "kind_of_order_is_decided_in_this_method": false}, "notes_on_the_results": {"notes": ["The remaining notes are on the crystal's structure and ground state.", "The magnetic order is undecided, since the lowest states are too close to rank with confidence. DFT often gives a metal weak moments that the real one lacks, so this one's may not be real."]}, "run_times": {"this_property": ["Our DFT code, r²SCAN single point with Bader charges (8 atoms, 1,350 k-points, spin-polarised): 35 s on 16 vCPUs (AMD EPYC)."]}}